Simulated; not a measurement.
{"formula": "Cs2Ru(NO)Cl5·2H2O", "space_group": "P2_1/c", "property": "spin–orbit splittings at the band edges", "method": {"name": "r²SCAN with spin–orbit coupling", "program": "dft", "known_error": "In our tests on 11 semiconductors with no atom heavier than tellurium, r²SCAN's split-off energies were typically 5% under the measured ones (in Carrier and Wei, arXiv:cond-mat/0403409), while its gaps are usually too narrow, and its spin splittings have had only one test against measurement (Sakano et al., arXiv:1205.3005)."}, "notes": ["The bands, and so the gap, were made self-consistent with spin–orbit coupling, with no atom moved.", "The crystal has an inversion, which with time reversal keeps every level twofold, so no band's spins are split.", "The remaining notes are on the crystal's structure and ground state.", "The gap in r²SCAN is typically 20 to 30% too narrow, by our tests."], "structure": {"cell": {"a": 11.91, "b": 7.057, "c": 16.197, "beta": 103.85}, "sites": [["Cs", "4e", 0.047, 0.0374, 0.3404], ["Cs", "4e", 0.3402, 0.6523, 0.4168], ["Ru", "4e", 0.2931, 0.1587, 0.5971], ["O", "4e", 0.1415, 0.1935, 0.0436], ["O", "4e", 0.2304, 0.656, 0.7478], ["O", "4e", 0.4929, 0.5614, 0.1698], ["N", "4e", 0.4134, 0.0286, 0.6409], ["H", "4e", 0.0898, 0.1429, 0.078], ["H", "4e", 0.1271, 0.1158, 0.9911], ["H", "4e", 0.2195, 0.7734, 0.1951], ["H", "4e", 0.2561, 0.533, 0.733], ["Cl", "4e", 0.0516, 0.5318, 0.3816], ["Cl", "4e", 0.1794, 0.6214, 0.0594], ["Cl", "4e", 0.2335, 0.1801, 0.7269], ["Cl", "4e", 0.3313, 0.1617, 0.4593], ["Cl", "4e", 0.3888, 0.0439, 0.1253]], "relaxed_in": "r²SCAN", "starting_structure": "a measured one from the Crystallography Open Database"}, "values": {"r²SCAN_gap_without_the_coupling_eV": 2.27, "r²SCAN_gap_with_the_coupling_eV": 2.25, "valence_top_at": "Γ", "conduction_bottom_at": "Γ", "valence_spin_splitting_meV": 0, "valence_spin_splitting_coefficient_α_eV_Å": 0, "conduction_spin_splitting_meV": 0, "conduction_spin_splitting_coefficient_α_eV_Å": 0}, "ground_state": {"method": "r²SCAN", "program": "dft", "energy_above_hull_meV_per_atom": 15, "magnetic_order": "none"}, "notes_on_the_results": {"notes": ["Without the coupling, neither edge is a threefold level that lies clear of the other bands, so no split-off energy is given."]}, "run_times": {"this_property": ["r²SCAN+SOC single point with band energies (64 atoms, 8 k-points, with a search for the band edges over many further k-points): 83 s on 16 vCPUs (Intel Xeon)."]}}